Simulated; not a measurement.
{"material": "amorphous Hf₈₀Mg₁₂Sr₈ oxynitride with 6% N", "nominal_atomic_percent": {"Hf": 29.12, "Mg": 4.37, "N": 3.82, "O": 59.79, "Sr": 2.91}, "how_its_cells_were_made": "The learned potential PET-MAD-S 1.6 cooled 6 melts of about 102 atoms (starting temperature 4300 to 4500 K) at 95 to 99 K/ps, with its pressure corrected to DFT's, to 45% of their starting temperature, and then to 300 K in a few ps. VASP, in r²SCAN+rVV10 without spin, then relaxed each glass's atoms and volume at 0 K. Springs kept the hot anions from pairing. So fast a quench leaves more disorder than a real glass has, and the composition may really crystallise or unmix.", "cell": "Number 6 of 6. One cell's values scatter about the glass's.", "atoms_in_the_cell": {"Hf": 30, "Mg": 4, "N": 4, "O": 61, "Sr": 3}, "structure": {"method": "A learned potential's quench, last relaxed in r²SCAN+rVV10 by our DFT code.", "cubic_cell_side_angstrom": 10.94, "positions_angstrom": {"Hf": [[4.04, 0.38, 4.87], [2.0, 4.78, 1.89], [0.1, 10.38, 10.26], [1.29, 10.3, 2.36], [9.7, 3.45, 3.82], [2.9, 7.41, 3.49], [4.72, 7.03, 9.27], [5.46, 9.72, 7.36], [9.78, 5.2, 0.98], [4.21, 3.86, 6.85], [4.09, 2.31, 2.23], [4.65, 2.58, 10.1], [10.31, 1.58, 7.41], [7.96, 9.95, 9.3], [8.39, 7.86, 6.22], [9.14, 0.36, 4.61], [2.22, 7.58, 0.35], [8.42, 9.06, 1.43], [4.86, 6.84, 5.98], [7.71, 4.98, 9.33], [1.82, 3.51, 4.76], [9.41, 4.84, 6.66], [2.57, 1.11, 8.14], [1.08, 6.4, 5.81], [7.26, 2.05, 7.66], [9.94, 7.33, 3.38], [6.44, 3.55, 4.46], [6.3, 9.0, 3.95], [10.19, 7.31, 8.76], [0.76, 9.71, 5.51]], "Mg": [[2.28, 8.73, 8.38], [6.54, 0.82, 2.93], [7.42, 3.0, 1.35], [0.14, 2.4, 1.31]], "N": [[3.54, 3.02, 8.51], [8.29, 6.23, 7.63], [8.92, 3.3, 7.93], [6.37, 8.23, 6.1]], "O": [[0.89, 0.34, 6.74], [1.67, 10.48, 9.09], [2.74, 0.9, 2.33], [2.45, 4.74, 6.33], [4.85, 5.63, 7.68], [9.62, 9.52, 5.45], [0.1, 0.07, 3.89], [3.37, 6.3, 1.79], [3.47, 3.44, 0.64], [9.87, 5.32, 3.04], [2.8, 8.82, 2.1], [1.76, 5.61, 3.85], [7.87, 10.37, 3.24], [5.22, 4.98, 5.19], [0.62, 4.08, 0.48], [4.09, 8.17, 7.61], [8.82, 7.02, 1.51], [1.02, 7.69, 9.55], [9.35, 3.11, 1.8], [0.89, 2.27, 8.48], [8.23, 4.33, 5.04], [9.59, 0.41, 9.0], [0.93, 8.25, 6.93], [6.46, 3.18, 9.27], [1.09, 9.26, 0.59], [7.96, 2.04, 3.76], [9.94, 6.72, 5.42], [5.77, 1.75, 1.12], [6.27, 6.13, 10.09], [7.94, 4.53, 0.33], [6.28, 8.79, 9.06], [0.14, 5.79, 7.61], [2.96, 7.21, 5.54], [0.75, 3.18, 3.03], [5.17, 1.94, 3.95], [6.6, 0.28, 8.35], [7.56, 10.48, 0.23], [9.49, 8.93, 10.41], [10.28, 2.08, 5.28], [9.6, 5.84, 9.96], [0.76, 6.42, 1.38], [0.08, 4.42, 5.37], [4.91, 7.48, 3.9], [5.04, 10.45, 3.15], [10.17, 9.11, 2.4], [3.76, 10.83, 6.96], [3.06, 2.19, 5.73], [3.71, 8.54, 10.25], [8.45, 0.86, 6.49], [5.82, 10.58, 5.49], [3.95, 0.81, 9.8], [3.16, 6.07, 10.05], [6.51, 8.53, 1.89], [6.23, 4.0, 2.58], [8.06, 7.8, 4.06], [0.88, 7.98, 4.16], [0.25, 0.6, 0.92], [2.51, 10.05, 4.47], [9.03, 8.8, 7.91], [3.24, 3.73, 3.3], [5.94, 2.75, 6.4]], "Sr": [[1.53, 4.5, 9.16], [6.14, 6.18, 1.65], [4.94, 10.1, 0.62]]}}, "density": {"method": "The volume that VASP's r²SCAN+rVV10 gave after the learned potential's quench.", "known_error": "It was 4% from the measured density (root mean square) in 45 oxide glasses and dense films.", "g_per_cm3": 8.56}, "thermal_conductivity": {"method": "Calculated by the harmonic theory of Allen and Feldman, in r²SCAN+rVV10 without spin, by our plane-wave PAW DFT code. That relaxed the cell's atoms again at its volume, to 0.003 eV/Å, and found its force constants by perturbation theory, at 500 eV and Γ. They were interpolated to 4×4×4 wavevectors, with the long-ranged forces of the Born charges. A mode's diffusivity sums its couplings to the others by the heat flux, and we gave that sum's delta function a Gaussian's standard deviation of 1.1 meV, which is four spacings of the lower half of the modes. The modes have Bose–Einstein statistics, and the structure is frozen at every temperature. Anharmonicity, the long free paths of sound waves, any electrons' heat and a film's interfaces are left out.", "known_error": "It usually reads low, and it failed its check on films. For about 55 bulk oxide glasses at room temperature, it gave a median 0.8 of the measured value, and 0.65 to 1.1 for eight in ten. About a quarter of those were measured as diffusivities, which we multiplied by our own heat capacities. For 19 oxide and nitride films the median was 0.8 too, but that range was 0.5 to 1.6, and it predicted the changes between one laboratory's films no better than assuming none. In–Zn and In–Ga–Zn oxides read 0.45 to 0.75, and no oxide of Hf or Zr could be checked. Other temperatures are nearly unchecked, and the cold values can be much lower still, as Si₃N₄'s was at 100 K.", "at_300_k_w_per_m_k": 0.791, "along_x_y_and_z_at_300_k_w_per_m_k": [0.792, 0.778, 0.803], "by_temperature_w_per_m_k": {"100 K": 0.393, "150 K": 0.538, "200 K": 0.65, "250 K": 0.732, "300 K": 0.791, "400 K": 0.864, "500 K": 0.905, "600 K": 0.929}}, "dielectric_response": {"method": "Perturbation theory in r²SCAN+rVV10 by our DFT code, on a shifted 2×2×2 mesh, with the ions' part from the harmonic modes at Γ. One soft mode can dominate that part in a cell.", "known_error": "These weren't themselves checked against measurements. In 356 oxide cells both constants were a median 2% above those of a method in VASP, whose static constant erred by about 25% against measured oxides. That one was 1.6 to 1.8 times too high for five of nine films with much La or Zr, and only 0.4 to 0.6 of the four highest measured constants, those of Nb₂O₅, SrTa₂O₆, LaLuO₃ and a bismuth borate.", "electronic_dielectric_constant": 4.26, "static_dielectric_constant": 18.2, "mean_born_charges_e": {"Hf": 4.8, "Mg": 2.14, "N": -3.03, "O": -2.43, "Sr": 2.66}}, "run_times": ["r²SCAN+rVV10 relaxation, perturbation theory with a field and Allen–Feldman sums in our DFT code (102 atoms): 958 s on 16 vCPUs (AMD EPYC)."]}